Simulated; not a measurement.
{"formula": "Nb3C2P", "space_group": "P6_3/mmc", "property": "orbital make-up of the electronic states", "method": {"name": "r²SCAN, with Löwdin's projections of the states", "program": "our DFT code", "known_error": "In our tests on 61 crystals, our DFT code and VASP agreed within 0.05 eV on a centre and 1 point on a share nine times in ten, but another choice of orbitals often changes a share by 10 to 60% of itself, and typically moves a centre by 0.1 eV, or by 0.3 for an early metal's d and 0.7 for a metal's p."}, "notes": ["Our DFT code projects the states on free atoms' orbitals, made orthogonal by Löwdin's method, and our own script averages over energy, so counts and shares are approximate.", "A shell's centre is the mean energy of the middle 80% of its filled states, over all its element's atoms, and its marks are the means around their 10% and 90% points. Its count includes its share of the bonds, so a formally empty shell has one too.", "Energies are from the Fermi level, and states are counted down to −17 eV. A shell may have gaps between its marks, so its centre is a mean and needn't be a level. Weight in a distant band can pull a mark far out, and the centre too.", "Densities of states are of both spins, and are converged to about 5%, except beside narrow peaks and in dips. Those at the Fermi level are averaged over about 0.1 eV, so beside a steep edge they take in its tail.", "The rest of the states lies in shells that aren't named, such as most elements' outer s, or in no orbital, as between the atoms. Most metals' empty p shells aren't projected on, so their neighbours' counts and shares take in part of that weight."], "structure": {"cell": {"a": 3.222, "c": 17.014}, "sites": [["Nb", "2a", 0, 0, 0], ["Nb", "4f", "1/3", "2/3", 0.1476], ["C", "4f", "1/3", "2/3", 0.5753], ["P", "2b", 0, 0, 0.25]], "relaxed_in": "r²SCAN", "starting_structure": "a calculated one from the Open Quantum Materials Database"}, "values": {"filled_shells": {"Nb 4d": {"electrons_per_atom": 4.0, "centre_eV": null, "lower_mark_eV": null, "upper_mark_eV": -0.8}, "C 2p": {"electrons_per_atom": 3.2, "centre_eV": -4.55, "lower_mark_eV": -6.2, "upper_mark_eV": -2.3}, "P 3p": {"electrons_per_atom": 3.5, "centre_eV": -4.3, "lower_mark_eV": -6.5, "upper_mark_eV": -1.7}}, "states_at_the_fermi_level_per_eV_per_atom": 0.5, "mean_states_per_eV_per_atom_in_ranges_from_the_fermi_level": {"−1.5 to 0 eV": 0.33, "−0.3 to 0 eV": 0.54, "0 to 0.3 eV": 0.37, "0 to 1.5 eV": 0.47}, "shares_at_the_fermi_level_percent": {"Nb 4d": 72, "C 2p": 16, "P 3p": 7, "the rest": 5}, "states_at_the_fermi_level_per_eV_per_atom_of_its_element": {"Nb 4d": 0.71, "C 2p": 0.25, "P 3p": 0.21}}, "ground_state": {"method": "r²SCAN", "program": "our DFT code", "energy_above_hull_meV_per_atom": 55, "magnetic_order": "none"}, "notes_on_the_results": {"notes": ["Part of Nb 4d lies far down, among the s bands, which pull its lower mark down to −9.5 eV, and can pull its centre too, which comes out at −4.07 eV, so neither is given as a value.", "Within 1.5 eV of the Fermi level the density of states, per eV and atom and averaged over about 0.1 eV, is highest (0.69) at the upper end of that range. Within 1.5 eV of the Fermi level it is lowest (0.13) at −0.95 eV."]}, "run_times": {"this_property": ["Our DFT code, r²SCAN single point with density of states (12 atoms, 507 k-points, 2,116-point k-mesh for the density of states): 15 s on 16 vCPUs (AMD EPYC)."]}}